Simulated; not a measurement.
{"formula": "KBa4Ti5O14F", "space_group": "P4/mmm", "property": "relaxed structure and formation energy", "method": {"name": "r²SCAN", "program": "dft", "known_error": "On oxides and halides in our tests, it missed measured formation enthalpies by 0.07 eV per atom and volumes by 1% on average. Its competing phases and elements may have used any of our builds. Put on one zero, their energies agreed within 0.13 meV per atom in nine of ten, but about one magnetic run in fifty ended in another state."}, "notes": ["A learned potential took the relaxation's first steps, and DFT finished it. No distortion of lower symmetry was looked for, except any that an order of spins or orbitals brings, so the crystal may be unstable against one.", "The hull is built from a list of measured and predicted phases of these elements, in the same method. Most of those were relaxed by a learned potential and then loosely by DFT, which in a few left the potential's cell as it was.", "In our tests the cohesive energies of 22 transition metals missed by 0.4 eV per atom on average, and a compound carries its elements' errors in proportion.", "A label such as Ba1 counts that element's sites, in the structure's order.", "Our list of phases has no other structure of this formula, so none was compared.", "The relaxed crystal is itself among the listed phases, one from the Materials Project.", "The gap in r²SCAN is typically 20 to 30% too narrow, by our tests."], "caution": "Some of these results are doubtful; see the notes after them.", "structure": {"cell": {"a": 3.968, "c": 20.101}, "sites": [["K", "1a", 0, 0, 0], ["Ba", "2g", 0, 0, 0.1983], ["Ba", "2g", 0, 0, 0.3999], ["Ti", "1d", 0.5, 0.5, 0.5], ["Ti", "2h", 0.5, 0.5, 0.1044], ["Ti", "2h", 0.5, 0.5, 0.301], ["O", "2e", 0, 0.5, 0.5], ["O", "2h", 0.5, 0.5, 0.2003], ["O", "2h", 0.5, 0.5, 0.4001], ["O", "4i", 0, 0.5, 0.1016], ["O", "4i", 0, 0.5, 0.3006], ["F", "1c", 0.5, 0.5, 0]], "relaxed_in": "r²SCAN", "before_relaxation": {"source": "a calculated one from the Materials Project", "space_group": "P4/mmm", "cell": {"a": 4.009, "c": 20.331}, "sites": [["K", "1a", 0, 0, 0], ["Ba", "2g", 0, 0, 0.1977], ["Ba", "2g", 0, 0, 0.3996], ["Ti", "1d", 0.5, 0.5, 0.5], ["Ti", "2h", 0.5, 0.5, 0.1044], ["Ti", "2h", 0.5, 0.5, 0.3008], ["O", "2e", 0, 0.5, 0.5], ["O", "2h", 0.5, 0.5, 0.2001], ["O", "2h", 0.5, 0.5, 0.4], ["O", "4i", 0, 0.5, 0.1015], ["O", "4i", 0, 0.5, 0.3002], ["F", "1c", 0.5, 0.5, 0]]}}, "values": {"formation_energy_eV_per_atom": -3.342, "energy_above_hull_meV_per_atom": 27, "cohesive_energy_eV_per_atom": 6.26, "band_gap_eV": 1.5, "density_g_per_cm3": 5.62, "volume_Å3_per_atom": 12.66, "magnetic_order": "none", "dimensions_of_bonding": 3, "is_polar": false, "nearest_neighbours_Å": {"Ti–O": 1.93, "Ti–F": 2.1, "Ba–O": 2.78, "K–F": 2.81}, "neighbours": {"K": "4 F at 2.81 Å and 8 O at 2.85 Å [KF₄O₈ cuboctahedron]", "Ba1 and Ba2": "12 O at 2.78 to 2.86 Å [BaO₁₂ cuboctahedron]", "Ti1 and Ti3": "6 O at 1.98 to 2.02 Å [TiO₆ octahedron]", "Ti2": "5 O (1 at 1.93 and 4 at 1.98 Å) and 1 F at 2.10 Å [TiO₅F octahedron]", "O1, O2, O3 and O5": "2 Ti at 1.93 to 2.02 Å (179 to 180° apart) and 4 Ba at 2.81 to 2.86 Å", "O4": "2 Ti at 1.98 Å (177° apart), 2 Ba at 2.78 Å and 2 K at 2.85 Å", "F": "2 Ti at 2.10 Å (180° apart) and 4 K at 2.81 Å"}, "shortest_distances_of_other_pairs_Å": {"Ba–Ti": 3.38, "K–Ti": 3.5, "Ti–Ti": 3.95, "K–K": 3.97, "Ba–Ba": 3.97, "K–Ba": 3.99}, "lowest_mixture_of_other_formulas": [{"formula": "BaTiO3", "space_group": "R3m", "share_of_atoms": 0.76, "formation_energy_eV_per_atom": -3.408, "structure_is_from": "the Materials Project"}, {"formula": "K2Ti6O13", "space_group": "C2/m", "share_of_atoms": 0.168, "formation_energy_eV_per_atom": -3.199, "structure_is_from": "the Materials Project"}, {"formula": "KF", "space_group": "Fm-3m", "share_of_atoms": 0.048, "formation_energy_eV_per_atom": -2.929, "structure_is_from": "the Materials Project"}, {"formula": "BaF2", "space_group": "Fm-3m", "share_of_atoms": 0.024, "formation_energy_eV_per_atom": -4.183, "structure_is_from": "the Materials Project"}], "energy_above_that_mixture_meV_per_atom": 27}, "notes_on_the_results": {"notes": ["Through its 12 O, Ba1 shares faces with 5 Ba and 8 Ti, and corners with 8 Ba. Through its 12 O, Ba2 shares faces with 6 Ba and 8 Ti, and corners with 12 Ba. Through their 6 O, Ti1 and Ti3 each share faces with 8 Ba, and corners with 6 Ti (Ti–O–Ti 179 to 180°). Through its 5 O and 1 F, Ti2 shares faces with 4 Ba, and corners with 6 Ti (Ti–O/F–Ti 177 to 180°). That count leaves out K.", "The formation energy is relative to bcc K, bcc Ba, ω-Ti (lower in r²SCAN than its usual form), O₂ molecules and F₂ molecules.", "No moments survive from a start with parallel spins.", "Whether the band gap is direct is left open, since the calculated cell is nearly 5 copies of a smaller one, whose bands it folds together."]}, "run_times": {"relaxation_and_ground_state": ["The learned potential PET-MAD, first guess at the structure, which DFT may not use (25 atoms): 14 s on 4 vCPUs (AMD EPYC).", "r²SCAN single point, 2 runs (25 atoms): 30 s (32 k-points, spin-polarised) and 30 s (128 k-points) on 4 vCPUs (Intel Xeon Platinum 8488C).", "r²SCAN relaxation (25 atoms, 32 k-points, 5 steps): 14 s on 4 vCPUs (Intel Xeon 6975P-C).", "r²SCAN single point with band energies (25 atoms, 32 k-points, bands at 48 k-points): 13 s on 16 vCPUs (Intel Xeon).", "r²SCAN single point with band energies, 2 runs (25 atoms, 32 k-points): 18 s (bands at 5 k-points) and 26 s (bands at 12 k-points) on 4 vCPUs (Intel Xeon).", "Together these used 12 vCPU-minutes."]}}